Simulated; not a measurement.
{"formula": "K2SiO2(OH)2·5H2O", "space_group": "P2_1", "property": "spin–orbit splittings at the band edges", "method": {"name": "r²SCAN with spin–orbit coupling", "program": "dft", "known_error": "In our tests on 11 semiconductors with no atom heavier than tellurium, r²SCAN's split-off energies were typically 5% under the measured ones (in Carrier and Wei, arXiv:cond-mat/0403409), while its gaps are usually too narrow, and its spin splittings have had only one test against measurement (Sakano et al., arXiv:1205.3005)."}, "notes": ["The bands, and so the gap, were made self-consistent with spin–orbit coupling, with no atom moved.", "Coordinates of k are in the reciprocal axes of the conventional cell.", "The remaining notes are on the crystal's structure and ground state.", "The gap in r²SCAN+rVV10 is typically 20 to 30% too narrow, by our tests."], "values": {"r²SCAN_gap_without_the_coupling_eV": 5.38, "r²SCAN_gap_with_the_coupling_eV": 5.38, "valence_top_at": "zone-boundary point k = (0.5, 0, 0)", "conduction_bottom_at": "Γ", "valence_spin_splitting_meV": 0, "valence_spin_splitting_coefficient_α_eV_Å": "under 0.05", "conduction_spin_splitting_meV": 0, "conduction_spin_splitting_coefficient_α_eV_Å": "under 0.05"}, "structure": {"cell": {"a": 6.567, "b": 5.892, "c": 11.804, "beta": 96.86}, "sites": [["K", "2a", 0.061, 0, 0.1393], ["K", "2a", 0.3988, 0.8875, 0.3973], ["H", "2a", 0.0754, 0.4928, 0.6175], ["H", "2a", 0.0748, 0.7383, 0.6731], ["H", "2a", 0.044, 0.5243, 0.2415], ["H", "2a", 0.122, 0.1994, 0.5129], ["H", "2a", 0.1893, 0.1371, 0.6449], ["H", "2a", 0.2622, 0.5316, 0.1894], ["H", "2a", 0.3129, 0.677, 0.0149], ["H", "2a", 0.3303, 0.2926, 1.0001], ["H", "2a", 0.4071, 0.8695, 0.6705], ["H", "2a", 0.4236, 0.4113, 0.852], ["H", "2a", 0.3635, 0.4078, 0.3421], ["H", "2a", 0.4733, 0.1477, 0.1627], ["Si", "2a", 0.3201, 0.9682, 0.8836], ["O", "2a", 0.014, 0.1238, 0.37], ["O", "2a", 0.1942, 0.2546, 0.5853], ["O", "2a", 0.205, 0.9414, 0.756], ["O", "2a", 0.2211, 0.7778, 0.9663], ["O", "2a", 0.1853, 0.5864, 0.2514], ["O", "2a", 0.2564, 0.2222, 0.9284], ["O", "2a", 0.434, 0.4353, 0.1029], ["O", "2a", 0.5105, 0.8435, 0.6181], ["O", "2a", 0.4759, -0.0105, 0.1883]], "relaxed_in": "r²SCAN+rVV10", "starting_structure": "a guess, made by putting other elements into another crystal's structure, and relaxing or resizing it with learned potentials"}, "ground_state": {"method": "r²SCAN+rVV10", "program": "dft", "energy_above_hull_meV_per_atom": 0, "magnetic_order": "none"}, "notes_on_the_results": {"notes": ["Without the coupling, neither edge is a threefold level that lies clear of the other bands, so no split-off energy is given.", "Spins at the valence edge: the band's two branches lie within 1 meV of each other. Near the zone-boundary point k = (0.5, 0, 0) they have no splitting that is linear in k, or one with a coefficient under 0.05 eV Å. The fit gives about 0.020, which is too small to be resolved here.", "Spins at the conduction edge: the band's two branches lie within 1 meV of each other. Near Γ they have no splitting that is linear in k, or one with a coefficient under 0.05 eV Å."]}, "run_times": {"this_property": ["r²SCAN single point, 2 runs (48 atoms): 11 s (24 k-points) and 26 s (100 k-points) on 16 vCPUs (Intel Xeon).", "r²SCAN single point with band energies, 2 runs (48 atoms, 24 k-points): 29 s (bands at 77 k-points) and 45 s (bands at 25 k-points) on 16 vCPUs.", "r²SCAN+SOC single point with band energies (48 atoms, 24 k-points, with a search for the band edges over many further k-points): 1.7 min on 16 vCPUs (AMD EPYC).", "Together these used 57 vCPU-minutes."]}}